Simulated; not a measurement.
{"subject": "Segregation of Ni in place of Si to the (114)[1-10] symmetric tilt boundary of WSi2 (C11b)", "series": ["Guests in place of Si at the (114)[1-10] symmetric tilt boundary of WSi2 (C11b), in which the guest changes", "Ni in place of Si at the grain boundaries of WSi2 (C11b), in which the boundary changes"], "method": "Plane-wave PAW r²SCAN, at a cutoff of 480 eV, with no spin–orbit coupling, zero-point energy or entropy. The periodic cell has 144 sites and one guest for every 0.82 nm² of the boundary, 9.1 Å from its images. Its size is fixed, and its second boundary, whose atoms are held, is 12.0 Å away. The learned potential PET-MAD proposed forms at the boundary from 63 starts. r²SCAN relaxed 6 of those forms, mostly the likeliest to be lowest. The perfect crystal, in a cell of 81 sites, was searched likewise. Throughout, the perfect crystal included, the guest replaces one Si atom. It may prefer another sort of site, which isn't compared here. A guest beside a vacancy wasn't tried, and a large one may lie lower there. Relaxations ran to 0.015 eV/Å, looser than the program's default, on 4 k-points with a Gaussian smearing of 0.25 eV. Each energy is a single point on 29 k-points, at a smearing of 0.15 eV, with a search for lower electronic states, extrapolated to no smearing. In those the program solves a few k-points and interpolates to the rest, which isn't its default, and the search's trials take a coarser mesh. The other cells' meshes are about as dense. The other methods are such single points on r²SCAN's lowest structures, scaled to their own volume of WSi2: PBEsol (360 eV, lengths × 0.9988) and RPBE (360 eV, lengths × 1.011). Neighbours are an element's atoms up to 1.25 times as far as its nearest. A segregation energy is a form's energy less that of the guest's lowest form in the perfect crystal, so a negative one means that the boundary binds it. The perfect crystal's lowest form was also relaxed in r²SCAN in a cell of 432 sites. That changes its lowest energy by -0.29 eV in r²SCAN, -0.26 eV in PBEsol and -0.25 eV in RPBE, and the segregation energies count from there. Whether the guest would dissolve or precipitate isn't tested.", "known_errors": "In our tests on 6 cases in conducting compounds, twice the area moved the lowest segregation energy by 0.03 eV on average (3% of the mean size, and at most 0.05 eV), and the change in the work of separation by 0.02 eV on average (2% of the mean size, and at most 0.03 eV). Harder searches on other potentials found a form over 0.05 eV lower, in the bulk or at the boundary, in 1 of 20 random cases, and on the faces in 1 of 20. The wider cells were of NiAl, RuAl and TiN, the searches were in those, ZrN and TaN, and neither had a silicide or an antisite. In MoSi2 and WSi2 a defect's energy can converge slowly with the cell's size. So a weak binding's sign may differ at a lower coverage. ", "lab_check": "Too few measurements could be compared to pass or fail our segregation energies in conducting compounds. Against the only one, a loosely measured free energy in NiAl, r²SCAN bound the guest too strongly, by 438% of the measured size.", "clean_boundary": {"method": "r²SCAN", "crystal": "C11b", "disorientation_deg": 81.48, "energy_J_m2": 2.038, "excess_volume_A": 0.17, "work_of_separation_J_m2": 3.56, "roomiest_hole_radius_A": 2.04, "roomiest_hole_radius_in_the_bulk_A": 1.74, "repeat_in_coincidence_cells": 1, "found_by": "A search of 1,028 trials on interatomic potentials, ranked by the learned PET-MAD, varied the grains' slide, the boundary's number of atoms and its repeat, at the crystal's composition. r²SCAN relaxed the lowest candidates, and this is the lowest of those that ended soundly, or the simplest that ties with it. Another form lies within 3% of its energy."}, "in_the_perfect_crystal": [{"form": "in place of Si", "r²SCAN": {"site_without_the_guest": {"neighbours": "9 Si at a mean 2.88 Å and 5 W at a mean 2.61 Å", "Voronoi_volume_A3": 13.4}, "guest_to_neighbours_A": {"Si": [2.46, 2.46, 2.46, 2.46, 2.51], "W": [2.64, 2.69, 2.69, 2.7, 2.7]}, "guest_Voronoi_volume_A3": 12.8, "largest_move_of_the_host_A": 0.14, "guest_Bader_charge_e": -0.29, "guest_Hirshfeld_moment_muB": 0.32}, "PBEsol": {"guest_Hirshfeld_moment_muB": 0.0}, "RPBE": {"guest_Hirshfeld_moment_muB": 0.0}}], "at_the_boundary": [{"form": "in place of Si, 0.2 Å from the plane", "such_places_per_nm2": 3.68, "r²SCAN": {"site_without_the_guest": {"neighbours": "5 Si at a mean 2.51 Å and 4 W at a mean 2.65 Å", "Voronoi_volume_A3": 13.5}, "guest_off_that_site_A": 0.34, "guest_to_neighbours_A": {"Si": [2.2, 2.25, 2.29, 2.36, 2.42], "W": [2.59, 2.69, 2.85, 3.03]}, "guest_Voronoi_volume_A3": 12.5, "largest_move_of_the_host_A": 0.29, "guest_Bader_charge_e": -0.68, "guest_Hirshfeld_moment_muB": 0.0, "segregation_energy_eV": -1.98}, "PBEsol": {"guest_Hirshfeld_moment_muB": 0.0}, "RPBE": {"guest_Hirshfeld_moment_muB": 0.0}}, {"form": "in place of Si, 0.7 Å from the plane", "such_places_per_nm2": 3.68, "r²SCAN": {"site_without_the_guest": {"neighbours": "6 Si at a mean 2.59 Å and 4 W at a mean 2.60 Å", "Voronoi_volume_A3": 13.3}, "guest_to_neighbours_A": {"Si": [2.19, 2.22, 2.29, 2.55], "W": [2.64, 2.67, 2.7, 2.87]}, "guest_Voronoi_volume_A3": 12.9, "largest_move_of_the_host_A": 0.18, "guest_Bader_charge_e": -0.61, "guest_Hirshfeld_moment_muB": 0.0, "segregation_energy_eV": -1.21}}, {"form": "in place of Si, 1.7 Å from the plane", "such_places_per_nm2": 3.68, "r²SCAN": {"site_without_the_guest": {"neighbours": "6 Si at a mean 2.62 Å and 4 W at a mean 2.60 Å", "Voronoi_volume_A3": 13.4}, "guest_off_that_site_A": 0.31, "guest_to_neighbours_A": {"Si": [2.19, 2.36, 2.39, 2.46, 2.53, 2.58], "W": [2.62, 2.72, 2.82, 2.9]}, "guest_Voronoi_volume_A3": 12.5, "largest_move_of_the_host_A": 0.26, "guest_Bader_charge_e": -0.54, "guest_Hirshfeld_moment_muB": 0.0, "segregation_energy_eV": -1.16}}, {"form": "in place of Si, 1.1 Å from the plane (the roomiest site)", "such_places_per_nm2": 3.68, "r²SCAN": {"site_without_the_guest": {"neighbours": "3 Si at a mean 2.56 Å and 5 W at a mean 2.61 Å", "Voronoi_volume_A3": 14.6}, "guest_to_neighbours_A": {"Si": [2.17, 2.18, 2.39], "W": [2.52, 2.64, 2.65, 2.74, 2.76]}, "guest_Voronoi_volume_A3": 12.9, "largest_move_of_the_host_A": 1.06, "guest_Bader_charge_e": -0.72, "guest_Hirshfeld_moment_muB": 0.0, "segregation_energy_eV": -0.83}}, {"form": "in place of Si, 1.6 Å from the plane (the tightest site)", "such_places_per_nm2": 3.68, "r²SCAN": {"site_without_the_guest": {"neighbours": "4 Si at a mean 2.48 Å and 5 W at a mean 2.61 Å", "Voronoi_volume_A3": 13.1}, "guest_to_neighbours_A": {"Si": [2.18, 2.21, 2.47, 2.52], "W": [2.64, 2.64, 2.71, 2.71, 2.75]}, "guest_Voronoi_volume_A3": 12.6, "largest_move_of_the_host_A": 0.17, "guest_Bader_charge_e": -0.54, "guest_Hirshfeld_moment_muB": 0.0, "segregation_energy_eV": -0.78}}, {"form": "in place of Si, 2.6 Å from the plane", "such_places_per_nm2": 3.68, "r²SCAN": {"site_without_the_guest": {"neighbours": "6 Si at a mean 2.69 Å and 5 W at a mean 2.61 Å", "Voronoi_volume_A3": 13.3}, "guest_to_neighbours_A": {"Si": [2.24, 2.34, 2.37, 2.42, 2.59], "W": [2.72, 2.72, 2.73, 2.74, 2.74]}, "guest_Voronoi_volume_A3": 12.4, "largest_move_of_the_host_A": 0.3, "guest_Bader_charge_e": -0.5, "guest_Hirshfeld_moment_muB": 0.0, "segregation_energy_eV": -0.76}}], "lowest_form": {"segregation_energy_eV": {"r²SCAN": -1.98, "PBEsol": -1.82, "RPBE": -1.67}, "agreement": "The methods agree on the sign. In r²SCAN, PBEsol and RPBE the boundary binds the guest. They span 0.31 eV, or 16% of the largest."}, "cohesion": {"method": "The cell is parted at the weakest cut that was found for the clean boundary (others may be as weak) by 13 Å of vacuum, with a dipole correction, and relaxed. The change in the work of separation is the guest's energy on the faces less that in its lowest form at the boundary (Rice and Wang's measure), so a positive one strengthens it and a negative one embrittles it. This is ideal brittle parting, with no plasticity, and it matters only as far as the guest gathers there. r²SCAN relaxed 4 of the potential's forms on the faces.", "lab_check": "Too few measurements could be compared to pass or fail our changes to cohesion in conducting compounds. r²SCAN had the right sign for 0 of 2 guests that mechanical tests find to strengthen NiAl's boundaries, or for 2 of 2 with the guest left where the cut finds it. No other compound was checked.", "with_the_guest_in_its_lowest_form_on_or_just_under_either_face": {"form": "in place of Si, 1.8 Å beneath the outermost plane of a face that ends in Si", "r²SCAN": {"site_without_the_guest": {"neighbours": "5 Si at a mean 2.52 Å and 4 W at a mean 2.69 Å", "Voronoi_volume_A3": 15.3}, "guest_to_neighbours_A": {"Si": [2.21, 2.23, 2.38, 2.39, 2.66], "W": [2.71, 2.76, 2.76, 2.86]}, "guest_Voronoi_volume_A3": 14.4, "largest_move_of_the_host_A": 0.2, "guest_Bader_charge_e": -0.58, "guest_Hirshfeld_moment_muB": 0.0, "change_in_work_function_eV": 0.06, "segregation_energy_eV": -0.59}, "PBEsol": {"guest_Hirshfeld_moment_muB": 0.0}, "RPBE": {"guest_Hirshfeld_moment_muB": 0.0}, "change_in_work_of_separation_eV_per_guest": {"r²SCAN": 1.38, "PBEsol": 1.33, "RPBE": 1.27}, "at_this_coverage": {"r²SCAN": {"J_m2": 0.27, "percent_of_the_clean_work": 7.6}}, "agreement": "The methods agree on the sign. In r²SCAN, PBEsol and RPBE it raises the work of separation of the boundary. They span 0.11 eV, or 8% of the largest."}, "with_the_guest_left_where_that_cut_finds_it": {"form": "0.7 Å beneath the outermost plane of a face that ends in Si, though open to the vacuum, with one Si site left empty on the other face", "r²SCAN": {"site_without_the_guest": {"neighbours": "1 Si at a mean 2.32 Å and 3 W at a mean 2.58 Å"}, "guest_to_neighbours_A": {"Si": [2.19, 2.23, 2.33, 2.6], "W": [2.49, 2.96]}, "largest_move_of_the_host_A": 0.35, "guest_Bader_charge_e": -0.51, "guest_Hirshfeld_moment_muB": 0.0, "change_in_work_function_eV": 0.09}, "PBEsol": {"guest_Hirshfeld_moment_muB": 0.0}, "RPBE": {"guest_Hirshfeld_moment_muB": 0.0}, "change_in_work_of_separation_eV_per_guest": {"r²SCAN": 1.62, "PBEsol": 1.5, "RPBE": 1.47}, "at_this_coverage": {"r²SCAN": {"J_m2": 0.32, "percent_of_the_clean_work": 8.9}}}}, "structure": {"about": "The lowest form at the boundary, relaxed in r²SCAN, in Å, from the guest outwards. The boundary is normal to z.", "cell": [[6.813, -5.988, 0.0], [6.813, 5.988, 0.0], [0.0, 0.0, 24.01]], "atoms": "Ni 0.00 0.00 0.00; Si -1.58 1.40 0.61; Si -1.25 -1.61 -0.97; Si 1.26 -0.58 -1.82; Si 0.80 -0.48 2.17; Si -1.49 -1.35 1.34; W 1.09 -2.34 0.18; W 1.28 1.96 -1.32; W 0.71 2.10 1.79; W -1.01 0.18 -2.85; Si 2.82 1.29 0.73; W -1.52 0.37 3.24; Si -0.98 2.71 -2.26; Si 3.10 -1.40 1.37; Si 3.32 -1.57 -1.00; Si -3.24 -0.63 -1.92; W -3.21 1.98 -1.37; W -1.30 3.86 0.21; Si 1.29 1.07 -3.78; Si 0.73 -3.06 2.70; Si 1.33 -3.25 -2.27; Si -0.96 -2.38 -3.35; W -3.65 -2.18 0.26; Si -1.54 2.91 2.72; Si -4.33 0.23 -0.06; W -0.87 -4.03 -1.38; Si -3.74 -0.49 2.27; Si 0.73 1.21 4.19; W 3.02 0.34 3.23; W 3.55 0.21 -2.84; W -1.58 -3.90 1.78; Si -1.53 -2.22 3.75; Si 1.03 4.40 -0.99; W -3.84 2.05 1.77; W 1.31 -1.51 -4.30; Si 4.74 0.28 -0.07; Si 0.58 -4.74 0.75; Si 0.81 4.60 1.39; W 0.72 -1.36 4.71; Si 3.54 2.71 -2.20; Si 2.99 2.91 2.74; Si 1.31 3.60 -3.34; Si -3.24 1.08 -3.80; Si -0.97 1.91 -4.79; Si 2.99 -2.24 3.76; Si 0.73 3.76 3.76; Si -0.96 -0.65 -5.27; Si 3.58 -2.37 -3.36; W -3.23 -1.52 -4.30; Si -3.80 1.20 4.22; Si 5.33 -0.48 2.26; Si -1.54 2.07 5.22; Si -1.55 -0.50 5.69; Si 5.85 -0.61 -1.93; W -3.82 -1.36 4.73; W -5.53 0.19 -2.86; Si 3.58 1.92 -4.79; W -0.97 4.47 -4.31; Si -0.97 -4.91 -3.82; Si 2.99 2.06 5.22; Si 3.58 -0.65 -5.27; Si 1.32 0.19 -6.28; Si 1.31 -4.07 -4.80; Si 2.99 -0.51 5.70; W 1.31 2.76 -5.79; Si 0.72 -3.92 5.22; W -0.95 -3.23 -5.81; Si 0.71 0.34 6.72; Si 5.28 1.21 4.21; W 0.72 2.91 6.20; W -6.07 0.36 3.25; Si -3.22 0.18 -6.29; W -1.56 -3.08 6.19; W -3.22 2.76 -5.80; W 5.26 -1.36 4.72; Si 1.32 -2.38 -6.76; W -0.94 1.03 -7.28; W 2.98 -3.08 6.19; Si 0.71 -2.23 7.19; Si -5.50 -0.66 -5.27; Si -0.95 3.60 -6.77; Si -3.83 0.33 6.72; Si -3.22 -2.39 -6.77; W -1.57 1.20 7.69; Si -0.95 -1.54 -7.79; W 3.60 1.03 -7.27; Si -1.56 3.75 7.20; W 2.97 1.20 7.69; Si -6.09 -0.51 5.71; Si -1.56 -1.39 8.18; Si -3.83 -2.24 7.20; Si 5.25 0.34 6.72; Si 1.34 1.90 -8.23; Si 5.86 0.19 -6.29; Si 3.60 -1.53 -7.78; Si 2.98 -1.39 8.18; W 1.33 -0.68 -8.76; Si 0.67 2.06 8.64; Si -3.21 1.90 -8.23; Si 1.33 4.45 -7.78; W 0.70 -4.79 7.69; W -5.48 1.03 -7.28; W 0.73 -0.51 9.16; Si -0.93 -4.09 -8.23; W -3.21 -0.68 -8.77; Si 0.71 4.59 8.18; Si -1.59 -3.92 8.64; Si -3.87 2.06 8.64; Si -0.92 2.74 -9.26; Si -0.97 0.15 -9.74; Si 1.35 -3.25 -9.26; W -3.81 -0.51 9.16; Si -1.57 0.30 10.08; Si 0.65 -3.04 9.79; Si 3.62 2.74 -9.26; Si -1.62 2.95 9.79; Si 3.57 0.15 -9.74; Si 2.97 0.30 10.08; W -0.87 -2.40 -10.22; W 5.87 -0.68 -8.77; W 5.27 -0.51 9.16; Si 2.92 2.95 9.79; Si 1.29 1.06 -10.63; W 1.40 3.58 -10.22; W -1.67 -2.26 10.61; W 3.67 -2.40 -10.22; Si 1.03 1.31 11.02; Si -3.25 1.06 -10.63; Si -5.51 0.15 -9.74; W 2.87 -2.26 10.61; W 0.60 3.73 10.61; Si 1.48 -1.66 -11.25; Si -3.51 1.31 11.02; Si -0.98 -4.93 -10.63; Si -3.06 -1.66 -11.25; Si -6.12 0.30 10.08; Si -0.40 -0.59 11.88; W -1.11 1.83 -11.75; Si -1.24 -4.68 11.02; Si -0.79 4.33 -11.25; W 3.43 1.83 -11.75; W 1.16 -4.16 -11.75; Si 4.14 -0.59 11.88; Si -4.94 -0.59 11.88"}, "run_times": ["relaxations with the learned potential PET-MAD, which propose the guest's sites, 3 runs (81 to 144 atoms): 60 to 207 s each on 16 vCPUs (AMD EPYC).", "r²SCAN relaxation, 15 runs (81 to 144 atoms): 77 to 831 s each on 8 vCPUs (AMD EPYC, AMD EPYC 9755, Intel Xeon, Intel Xeon 6975P-C).", "r²SCAN single point, with a search for lower electronic states, in the DFT code, 2 runs (81 atoms): 254 to 318 s each on 8 vCPUs (AMD EPYC, Intel Xeon).", "r²SCAN single point, with a search for lower electronic states, in the DFT code, 2 runs (81 to 144 atoms): 504 to 599 s each on 16 vCPUs (AMD EPYC 9755, Intel Xeon Platinum 8259CL).", "PBEsol stresses of the perfect crystal, for its lattice, in the DFT code (3 atoms): 22 s on 16 vCPUs (AMD EPYC).", "PBEsol single point, with a search for lower electronic states, in the DFT code (81 atoms): 86 s on 16 vCPUs (Intel Xeon 6975P-C).", "PBEsol single point, with a search for lower electronic states, in the DFT code, 2 runs (81 atoms): 102 to 111 s each on 8 vCPUs (AMD EPYC).", "RPBE stresses of the perfect crystal, for its lattice, in the DFT code (3 atoms): 25 s on 16 vCPUs (AMD EPYC).", "RPBE single point, with a search for lower electronic states, in the DFT code (81 atoms): 105 s on 16 vCPUs (Intel Xeon).", "RPBE single point, with a search for lower electronic states, in the DFT code, 2 runs (81 atoms): 109 to 335 s each on 8 vCPUs (AMD EPYC, Intel Xeon Platinum 8259CL).", "r²SCAN single point, with a search for lower electronic states, in the DFT code, 12 runs (81 to 432 atoms): 19 to 70 s each on one H100.", "PBEsol single point, with a search for lower electronic states, in the DFT code, 8 runs (81 to 432 atoms): 16 to 33 s each on one H100.", "RPBE single point, with a search for lower electronic states, in the DFT code, 8 runs (81 to 432 atoms): 16 to 37 s each on one H100.", "r²SCAN relaxation, in which at least one calculation stopped for want of memory, 4 runs: 358 to 457 s each on 8 vCPUs (AMD EPYC 9755).", "r²SCAN relaxation, 5 runs (144 to 432 atoms): 21 to 49 s each on one H100."]}